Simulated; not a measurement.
{"formula": "Sr3CuFe2O9", "space_group": "P-3m1", "property": "band gap", "method": {"name": "HSE06, without phonons or spin–orbit coupling", "program": "dft", "known_error": "In our tests HSE06 left no gap in two magnets that are measured to have one of about 1 eV or more."}, "notes": ["The calculation keeps the crystal's symmetry, so it could miss a gap that needs orbitals or charges to order, or atoms to pair.", "The remaining notes are on the crystal's structure and ground state.", "r²SCAN binds monovalent Cu in oxides too weakly against divalent Cu and the metal, by about 0.1 eV for each Cu atom in our test against measurement. So it makes Cu₂O unstable against CuO and Cu, though the real one is stable.", "r²SCAN+U can choose the wrong magnetic order, or give one to a crystal that really has none."], "caution": "Some of these results are doubtful; see the notes after them.", "structure": {"cell": {"a": 5.428, "c": 6.637}, "sites": [["Sr", "1a", 0, 0, 0], ["Sr", "2d", "1/3", "2/3", 0.3345], ["Cu", "1b", 0, 0, 0.5], ["Fe", "2d", "1/3", "2/3", 0.8298], ["O", "3e", 0.5, 0, 0], ["O", "6i", 0.1676, 0.8324, 0.67]], "relaxed_in": "r²SCAN+U (U = 2.5 eV on Fe)", "starting_structure": "a calculated one from the Alexandria database"}, "values": {"band_gap_eV": 0.0, "sizes_of_the_largest_moments_within_atomic_spheres_μB": {"Fe": 3.34, "Cu": 0.82, "O": 0.12}}, "ground_state": {"method": "r²SCAN+U", "program": "dft", "energy_above_hull_meV_per_atom": 48, "band_gap_eV": 0.0, "magnetic_order": "antiferromagnetic"}, "notes_on_the_results": {"notes": ["The moments change markedly in HSE06: one on Cu is 0.82 μB, against 0.00 μB in r²SCAN+U.", "HSE06's run for the gap ends with other moments than the ground state's: the net moment per formula unit goes from 0.00 to 1.00 μB and the moment on one Cu goes from 0.00 to 0.82 μB.", "The remaining notes are on the crystal's structure and ground state.", "The crystal comes out as a metal with its U, which suits insulators: a U favours moments, and an order of charges or orbitals that would open a gap can be missed."]}, "run_times": {"this_property": ["HSE06 single point with band energies, 2 runs (30 atoms, 50 k-points, bands at 10 k-points, spin-polarised): 1.8 to 2.1 min each on 32 vCPUs (AMD EPYC).", "PBEsol+U single point, 6 runs (30 atoms, 9 k-points, spin-polarised): 7 to 28 s each on 4 vCPUs (AMD EPYC), summing to 1.7 min.", "PBEsol+U search for the lowest filling of the orbitals (30 atoms, 9 k-points, spin-polarised, light settings): 9 s on 4 vCPUs (AMD EPYC).", "Together these used 2.2 vCPU-hours."]}}